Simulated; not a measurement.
{"formula": "Ba2Zn3", "space_group": "Cmcm", "property": "electric field gradients and quadrupole couplings", "method": {"name": "r²SCAN", "program": "dft", "known_error": "In our tests on 74 crystals, 83 quadrupole couplings of various elements lay typically 10% from the measured ones, and within 25% four times in five, though small ones can be far off."}, "notes": ["The gradients are for atoms at rest. Vzz is the tensor's principal value of largest size. A coupling is the size of eQVzz/h, for the isotope's tabulated quadrupole moment Q (Stone, IAEA, INDC(NDS)-0833, 2021). A site's number counts its element's sites in the structure's order."], "caution": "Some of these results are doubtful; see the notes after them.", "values": {"sites": {"Ba1": {"Vzz_1e21_V_per_m2": -7.03, "asymmetry": 0.23, "isotope": "137Ba", "quadrupole_coupling_size_MHz": 40.1, "highest_NQR_line_MHz": 20.2}, "Ba2": {"Vzz_1e21_V_per_m2": -2.52, "asymmetry": 0.11, "isotope": "137Ba", "quadrupole_coupling_size_MHz": 14.4, "highest_NQR_line_MHz": 7.21}, "Zn1": {"Vzz_1e21_V_per_m2": 7.02, "asymmetry": 0.22, "Vzz_axis": "along a", "isotope": "67Zn", "quadrupole_coupling_size_MHz": 20.7, "highest_NQR_line_MHz": 6.16}, "Zn2": {"Vzz_1e21_V_per_m2": 7.83, "asymmetry": 0.05, "Vzz_axis": "along a", "isotope": "67Zn", "quadrupole_coupling_size_MHz": 23.1, "highest_NQR_line_MHz": 6.93}, "Zn3": {"Vzz_1e21_V_per_m2": 5.8, "asymmetry": 0.62, "Vzz_axis": "along a", "isotope": "67Zn", "quadrupole_coupling_size_MHz": 17.1, "highest_NQR_line_MHz": 4.82}}}, "structure": {"cell": {"a": 4.579, "b": 29.829, "c": 4.638}, "sites": [["Ba", "4c", 0, 0.0666, 0.25], ["Ba", "4c", 0, 0.8018, 0.25], ["Zn", "4c", 0, 0.3874, 0.25], ["Zn", "4c", 0, 0.4774, 0.25], ["Zn", "4c", 0, 0.6574, 0.25]], "relaxed_in": "r²SCAN", "starting_structure": "a guess, made by putting other elements into a known structure and scaling its cell"}, "ground_state": {"method": "r²SCAN", "program": "dft", "energy_above_hull_meV_per_atom": 33, "magnetic_order": "none"}, "notes_on_the_results": {"notes": ["At Ba1 and Ba2, a coarser mesh of k-points may change the gradient by up to a quarter, or by 0.04 × 10²¹ V/m² where it is small.", "The remaining notes are on the crystal's structure and ground state.", "The crystal lies 33 meV per atom above another structure of this formula, one from Alexandria in space group Immm."]}, "run_times": {"this_property": ["r²SCAN single point with electric field gradients, 2 runs (10 atoms): 15 s (630 k-points) and 51 s (1,440 k-points) on 16 vCPUs."]}}